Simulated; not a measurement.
{"formula": "Sc2Ti4Al3C3", "space_group": "C2/c", "property": "Bader charges", "method": {"name": "r²SCAN, with Bader's analysis of the density", "program": "our DFT code", "known_error": "In our tests on over 100 crystals, our DFT code's and VASP's mean charges of an element differed by 0.01 e in the median, and by about 0.3 e at most, in perchlorates, where our DFT code's match a calculation with all the electrons."}, "notes": ["A Bader charge is not an oxidation state: in a salt it's usually smaller, and in an alloy it also counts how the atoms share the space.", "Our own script averages the atoms' charges, and gives any maximum of the density on a bond between two like atoms of a non-metal or metalloid to those atoms.", "Electrons between the atoms, as in an electride, count as an atom's unless the density has a maximum there."], "values": {"mean_charges_e": {"Sc": 1.63, "Ti": 1.44, "Al": -0.94, "C": -2.07}, "mean_basin_volumes_Å3": {"Sc": 11.3, "Ti": 10.1, "Al": 23.7, "C": 14.3}}, "structure": {"cell": {"a": 9.422, "b": 5.443, "c": 14.157, "beta": 103.1}, "sites": [["Sc", "8f", 0.0458, 0.0812, 0.896], ["Ti", "8f", 0.1093, 0.409, 0.0781], ["Ti", "8f", 0.2274, 0.4197, 0.4219], ["Al", "4e", 0, 0.4345, 0.25], ["Al", "8f", 0.24, 0.155, 0.2504], ["C", "4c", 0.25, 0.25, 0], ["C", "8f", 0.0857, 0.2571, 0.5001]], "relaxed_in": "r²SCAN", "starting_structure": "a calculated one from the Open Quantum Materials Database"}, "ground_state": {"method": "r²SCAN", "program": "our DFT code", "energy_above_hull_meV_per_atom": 17, "magnetic_order": "none"}, "run_times": {"this_property": ["Our DFT code, r²SCAN single point with Bader charges (24 atoms, 243 k-points): 31 s on 16 vCPUs (AMD EPYC)."]}}